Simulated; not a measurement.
{"formula": "CaPaCl6", "space_group": "R-3", "property": "relaxed structure and formation energy", "method": {"name": "r²SCAN+rVV10", "program": "dft", "known_error": "On compounds of Pa to Cm in our tests, with or without rVV10, it missed over 50 measured formation enthalpies by 0.07 to 0.08 eV per atom and 147 volumes by 2.2% on average. Its competing phases and elements may have used any of our builds. Put on one zero, their energies agreed within 0.13 meV per atom in nine of ten, but about one magnetic run in fifty ended in another state."}, "notes": ["The values with spin–orbit coupling rest on a further run, with no atom moved and the spins started along c. All the others leave it out. With Pa to Cm we haven't tested the coupling's effect on the formation energy against measurement, and it can differ much between functionals and between programs.", "The hull is built from a list of measured and predicted phases of these elements, in the same method. Most of those were relaxed by a learned potential and then loosely by DFT, which in a few left the potential's cell as it was.", "In our tests the cohesive energies of Th to Cm missed by up to 1 eV per atom.", "The formation energy is relative to fcc Ca, tetragonal Pa and Cl₂ molecules.", "Our list of phases has no other structure of this formula, so none was compared.", "Few compounds of Pa have been made, so a missing competing phase is likelier than usual.", "A partly filled 5f shell has several states in r²SCAN, and a calculation can end in one that is up to 0.1 eV per atom above the lowest, with another gap and another ranking of the magnetic orders.", "The moments on protactinium are the spins alone, without the orbital moment, which opposes the spin and is usually as large or larger. The real moments on protactinium, and their order, may be quite different, or they may vanish.", "Protactinium has no stable isotope, so this crystal is radioactive.", "With spin–orbit coupling a gap in r²SCAN+rVV10 is usually too narrow, so it needn't be nearer the real one than the gap without.", "r²SCAN+rVV10 can choose the wrong magnetic order, or give one to a crystal that really has none."], "caution": "Some of these results are doubtful; see the notes after them.", "structure": {"cell": {"a": 6.545, "c": 18.582}, "sites": [["Ca", "3a", 0, 0, 0], ["Pa", "3b", 0, 0, 0.5], ["Cl", "18f", 0.0077, 0.3309, 0.2491]], "relaxed_in": "r²SCAN+rVV10", "before_relaxation": {"source": "a calculated one from the Alexandria database", "space_group": "R-3", "cell": {"a": 6.893, "c": 18.776}, "sites": [["Ca", "3a", 0, 0, 0], ["Pa", "3b", 0, 0, 0.5], ["Cl", "18f", 0.0091, 0.3614, 0.2485]]}}, "values": {"formation_energy_eV_per_atom": -2.466, "energy_above_hull_meV_per_atom": 23, "cohesive_energy_eV_per_atom": 4.58, "band_gap_eV": 1.24, "gap_is_direct": true, "least_direct_gap_eV": 1.24, "density_g_per_cm3": 3.5, "volume_Å3_per_atom": 28.73, "magnetic_order": "ferromagnetic", "kind_of_order_is_decided_in_this_method": false, "net_moment_μB_per_formula_unit": 1.0, "formation_energy_with_spin_orbit_eV_per_atom": -2.463, "band_gap_with_spin_orbit_eV": 1.04, "dimensions_of_bonding": 3, "is_polar": false, "nearest_neighbours_Å": {"Pa–Cl": 2.65, "Ca–Cl": 2.73}, "neighbours": {"Ca": "6 Cl at 2.73 Å [CaCl₆ octahedron]", "Pa": "6 Cl at 2.65 Å [PaCl₆ octahedron]", "Cl": "1 Pa at 2.65 Å and 1 Ca at 2.73 Å"}, "lowest_mixture_of_other_formulas": [{"formula": "PaCl4", "space_group": "I4_1/a", "share_of_atoms": 0.625, "formation_energy_eV_per_atom": -2.297, "structure_is_by_analogy": true}, {"formula": "CaCl2", "space_group": "Pbca", "share_of_atoms": 0.375, "formation_energy_eV_per_atom": -2.808, "structure_is_by_analogy": true}], "energy_above_that_mixture_meV_per_atom": 23}, "notes_on_the_results": {"notes": ["DFT reaches this structure both by itself and after a learned potential has taken the relaxation's first steps. No distortion of lower symmetry was looked for, except any that an order of spins or orbitals brings, so the crystal may be unstable against one.", "The lowest orders that were compared lie within 1 meV per magnetic atom of each other, so in this method the crystal would order only below about 10 K, if at all, unless other pairs of spins couple more strongly.", "Through its 6 Cl, Ca shares corners with 6 Pa. Through its 6 Cl, Pa shares corners with 6 Ca.", "The PaCl₄ in the mixture lies 2 meV per atom below a measured form, which is in space group I4_1/amd (COD 4031206).", "The CaCl₂ in the mixture lies 10 meV per atom below a measured form, which is in space group Pnnm (COD 1011280).", "The relaxed crystal is itself among the listed phases, one from Alexandria.", "The magnetic order is undecided, since the lowest states are too close to rank with confidence.", "The gap depends on the order: in r²SCAN+rVV10 and on the same k-points, another state, with opposed spins and no net moment, has a gap that is 0.05 eV wider.", "The band gap is direct, at the zone-boundary point k = (0.5, 0, 0.5). Both edges of the gap belong to the majority spin. The valence bands are as high at Γ, to within 0.01 eV. r²SCAN puts the filled 5f levels of protactinium too high and the empty ones too low, so the real gap may be much wider than r²SCAN's, as it was by 1.5 to 2 eV in our tests of three dioxides. Here k is in the reciprocal axes of the conventional cell."]}, "run_times": {"relaxation_and_ground_state": ["The learned potential PET-MAD, first guess at the structure, which DFT may not use (8 atoms): 13 s on 4 vCPUs (AMD EPYC).", "r²SCAN+rVV10 single point, 6 runs: from 9 s (8 atoms, 3×3×3 k-mesh, light settings) to 21 s (16 atoms, 16 k-points, spin-polarised, light settings) on 4 vCPUs (Intel Xeon), summing to 84 s.", "r²SCAN+rVV10 single point, 4 runs (spin-polarised): from 8 s (16 atoms, 16 k-points, light settings) to 14 s (16 atoms, 98 k-points) on 16 vCPUs (Intel Xeon), summing to 39 s.", "r²SCAN+rVV10 relaxation, 2 runs (8 atoms, spin-polarised, 5 steps): 5 s (50 k-points) and 12 s (3×3×3 k-mesh) on 16 vCPUs (Intel Xeon).", "r²SCAN+rVV10 single point with band energies, 3 runs (8 atoms, 196 k-points, spin-polarised): from 8 s (bands at 65 k-points) to 11 s (bands at 30 k-points) on 16 vCPUs, summing to 29 s.", "r²SCAN+rVV10 single point with band energies (8 atoms, 3×3×3 k-mesh, bands at 16 k-points, spin-polarised): 24 s on 4 vCPUs (Intel Xeon).", "r²SCAN+rVV10+SOC single point with band energies, 2 runs (8 atoms, 3×3×3 k-mesh): 8 s (bands at 16 k-points) and 8 s (with a search for the band edges over many further k-points) on 16 vCPUs (Intel Xeon).", "Together these used 35 vCPU-minutes."]}}